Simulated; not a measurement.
{"formula": "Zr3Ru2", "space_group": "P4/mmm", "property": "orbital make-up of the electronic states", "method": {"name": "r²SCAN, with Löwdin's projections of the states", "program": "our DFT code", "known_error": "In our tests on 61 crystals, our DFT code and VASP agreed within 0.05 eV on a centre and 1 point on a share nine times in ten, but another choice of orbitals often changes a share by 10 to 60% of itself, and typically moves a centre by 0.1 eV, or by 0.3 for an early metal's d and 0.7 for a metal's p."}, "notes": ["Our DFT code projects the states on free atoms' orbitals, made orthogonal by Löwdin's method, and our own script averages over energy, so counts and shares are approximate.", "A shell's centre is the mean energy of the middle 80% of its filled states, over all its element's atoms, and its marks are the means around their 10% and 90% points. Its count includes its share of the bonds, so a formally empty shell has one too.", "Energies are from the Fermi level, and states are counted down to −12 eV, or −17 for Zr 4d. A shell may have gaps between its marks, so its centre is a mean and needn't be a level. Weight in a distant band can pull a mark far out, and the centre too.", "Densities of states are of both spins, and are converged to about 5%, except beside narrow peaks and in dips. Those at the Fermi level are averaged over about 0.1 eV, so beside a steep edge they take in its tail.", "The rest of the states lies in shells that aren't named, such as most elements' outer s, or in no orbital, as between the atoms. Most metals' empty p shells aren't projected on, so their neighbours' counts and shares take in part of that weight."], "values": {"filled_shells": {"Zr 4d": {"electrons_per_atom": 3.0, "centre_eV": -2.27, "lower_mark_eV": -4.1, "upper_mark_eV": -0.5}, "Ru 4d": {"electrons_per_atom": 7.4, "centre_eV": -2.71, "lower_mark_eV": -4.1, "upper_mark_eV": -1.4}}, "states_at_the_fermi_level_per_eV_per_atom": 0.38, "mean_states_per_eV_per_atom_in_ranges_from_the_fermi_level": {"−1.5 to 0 eV": 0.71, "−0.3 to 0 eV": 0.51, "0 to 0.3 eV": 0.48, "0 to 1.5 eV": 0.91}, "shares_at_the_fermi_level_percent": {"Zr 4d": 60, "Ru 4d": 20, "the rest": 20}, "states_at_the_fermi_level_per_eV_per_atom_of_its_element": {"Zr 4d": 0.38, "Ru 4d": 0.2}}, "structure": {"cell": {"a": 3.266, "c": 17.265}, "sites": [["Zr", "1a", 0, 0, 0], ["Zr", "1d", 0.5, 0.5, 0.5], ["Zr", "2g", 0, 0, 0.189], ["Zr", "2g", 0, 0, 0.3771], ["Ru", "2h", 0.5, 0.5, 0.0943], ["Ru", "2h", 0.5, 0.5, 0.2827]], "relaxed_in": "r²SCAN", "starting_structure": "a calculated one from the Alexandria database"}, "ground_state": {"method": "r²SCAN", "program": "our DFT code", "energy_above_hull_meV_per_atom": 12, "magnetic_order": "none"}, "notes_on_the_results": {"notes": ["Within 1.5 eV of the Fermi level the density of states, per eV and atom and averaged over about 0.1 eV, is highest (1.43) at +1.30 eV. Within 1.5 eV of the Fermi level it is lowest (0.38) at the Fermi level."]}, "run_times": {"this_property": ["Our DFT code, r²SCAN single point with density of states (10 atoms, 363 k-points, 1,600-point k-mesh for the density of states): 21 s on 16 vCPUs (AMD EPYC)."]}}